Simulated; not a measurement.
{"material": "amorphous Sb₅₀As₁₉S₃₁", "nominal_atomic_percent": {"As": 19.0, "S": 31.0, "Sb": 50.0}, "how_its_cells_were_made": "A learned potential (a NEP) cooled 6 melts of about 100 atoms (starting temperature 1200 K) at 0.7 K/ps, under 0.3 GPa, and another, PET-MAD, annealed them. VASP, in r²SCAN+rVV10 without spin, then relaxed each glass's atoms and volume at 0 K. The melts were cooled under a load, which was chosen to bring six trial glasses near their measured densities. So fast a quench leaves more disorder than a real glass has, and the composition may really crystallise or unmix.", "cell": "Number 1 of 6. One cell's values scatter about the glass's.", "atoms_in_the_cell": {"As": 19, "S": 30, "Sb": 49}, "structure": {"method": "A learned potential's quench, last relaxed in r²SCAN+rVV10 by our DFT code.", "cubic_cell_side_angstrom": 14.087, "positions_angstrom": {"As": [[0.2, 1.12, 1.02], [7.68, 6.27, 0.19], [2.98, 13.34, 13.64], [7.88, 8.48, 12.99], [0.71, 14.06, 13.04], [1.23, 1.82, 11.48], [10.52, 13.39, 12.98], [11.46, 9.8, 8.61], [13.34, 11.37, 8.07], [2.34, 7.37, 2.23], [9.65, 11.22, 7.67], [0.91, 7.36, 0.16], [5.47, 0.62, 1.86], [12.79, 4.73, 10.55], [11.41, 1.5, 12.28], [1.45, 9.76, 13.94], [5.41, 6.61, 1.12], [7.08, 9.26, 2.62], [6.41, 9.87, 6.12]], "S": [[8.9, 10.86, 11.35], [8.69, 2.08, 3.99], [3.16, 11.57, 7.28], [1.3, 8.43, 5.72], [11.39, 2.89, 6.57], [6.2, 13.31, 7.59], [1.87, 6.95, 10.77], [0.4, 4.44, 2.12], [1.81, 12.36, 10.5], [0.22, 1.76, 4.52], [6.38, 6.07, 4.86], [9.58, 7.98, 5.67], [12.77, 9.78, 2.18], [5.38, 4.18, 12.02], [2.72, 3.9, 9.09], [6.04, 2.4, 9.06], [6.36, 12.56, 13.29], [12.24, 6.24, 7.15], [8.76, 4.86, 7.7], [7.7, 12.89, 4.43], [3.7, 3.11, 0.52], [3.44, 1.65, 6.39], [8.69, 8.03, 9.37], [2.53, 4.92, 5.05], [5.57, 6.16, 8.84], [4.13, 10.96, 2.45], [4.87, 7.77, 11.68], [5.18, 12.62, 10.51], [10.95, 5.19, 14.0], [0.68, 0.65, 7.83]], "Sb": [[11.23, 2.12, 4.24], [5.51, 4.39, 3.26], [9.2, 2.74, 11.56], [11.06, 12.58, 2.56], [9.39, 9.8, 0.6], [3.4, 9.66, 8.84], [8.58, 10.44, 4.61], [3.22, 13.23, 2.21], [7.69, 10.28, 9.27], [13.27, 1.39, 9.76], [5.46, 12.34, 5.38], [13.96, 12.93, 2.3], [7.08, 12.56, 1.63], [10.41, 5.4, 11.65], [5.2, 8.24, 4.31], [12.2, 2.94, 0.38], [0.74, 10.09, 9.88], [1.75, 9.93, 2.56], [5.37, 8.93, 13.86], [3.63, 11.33, 11.93], [3.65, 13.51, 8.78], [11.9, 8.52, 6.26], [7.31, 1.47, 7.18], [11.55, 8.68, 12.91], [8.35, 4.0, 2.45], [11.25, 13.52, 5.27], [8.53, 13.32, 11.2], [1.47, 6.0, 8.58], [12.52, 12.71, 10.23], [6.63, 6.13, 11.12], [5.27, 0.74, 13.26], [4.73, 3.95, 7.68], [3.72, 5.3, 13.42], [5.46, 1.81, 4.89], [8.95, 7.45, 2.25], [9.31, 0.27, 1.07], [12.51, 7.45, 1.2], [7.64, 7.04, 7.36], [0.77, 6.35, 4.16], [10.22, 13.59, 8.79], [3.28, 7.54, 6.85], [13.1, 10.88, 14.03], [2.02, 2.73, 2.43], [7.79, 2.5, 14.06], [0.09, 13.47, 5.2], [10.45, 5.1, 5.91], [0.18, 3.99, 12.69], [1.18, 2.83, 6.61], [13.5, 7.36, 10.79]]}}, "density": {"method": "The volume that VASP's r²SCAN+rVV10 gave after the learned potential's quench.", "known_error": "It was about 4% under the measured density in 32 chalcogenide glasses and films.", "g_per_cm3": 4.96}, "thermal_conductivity": {"method": "Calculated by the harmonic theory of Allen and Feldman, in r²SCAN+rVV10 without spin, by our plane-wave PAW DFT code. That relaxed the cell's atoms again at its volume, to 0.003 eV/Å, and found its force constants by perturbation theory, at 300 eV and Γ. They were interpolated to 4×4×4 wavevectors. The long-ranged forces of the Born charges are left out in this cell, where the filled and empty levels at that k-point, which may be a defect's, lie within 0.5 eV, and the levels there are smeared by 0.05 eV. A mode's diffusivity sums its couplings to the others by the heat flux, and we gave that sum's delta function a Gaussian's standard deviation of 0.43 meV, which is four spacings of the lower half of the modes. The modes have Bose–Einstein statistics, and the structure is frozen at every temperature. Anharmonicity, the long free paths of sound waves, any electrons' heat and a film's interfaces are left out.", "known_error": "It usually reads low, and it failed its check on changes. For about 35 chalcogenide glasses and films at room temperature, it gave a median of about 0.75 of the measured value, and 0.6 to 1.15 for eight in ten. Most bulk selenides read about 0.7, as did Ge₂Sb₂Te₅, the best-measured film, while one laboratory's films and two Te-rich glasses mostly read high. It followed the changes among bulk Ge–Ga–Se glasses, but among like tellurides it did worse than assuming none. Other temperatures are unchecked, and many such glasses soften or crystallise below 600 K.", "cautions": ["Some of these results are doubtful; see the notes after them."], "at_300_k_w_per_m_k": 0.175, "along_x_y_and_z_at_300_k_w_per_m_k": [0.175, 0.187, 0.165], "by_temperature_w_per_m_k": {"100 K": 0.155, "150 K": 0.166, "200 K": 0.171, "250 K": 0.174, "300 K": 0.175, "400 K": 0.177, "500 K": 0.178, "600 K": 0.178}, "notes_on_the_results": {"cautions": ["In this cell, some interpolated modes away from Γ are imaginary, and are left out.", "In this cell, halving or doubling the Gaussian changes the value at 300 K by 14%.", "In this cell, halving or doubling the Gaussian changes the value at 100 K by 15%."]}}, "run_times": ["r²SCAN+rVV10 relaxation, perturbation theory and Allen–Feldman sums in our DFT code (98 atoms): 626 s on 16 vCPUs (AMD EPYC)."]}